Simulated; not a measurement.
{"formula": "LiNH2", "space_group": "I-4", "property": "phonon spectrum", "method": {"name": "harmonic phonons by finite displacements in r²SCAN", "program": "The DFT code for the forces and phonopy 4.13 for the interpolation, with our own scripts for the force constants and sums", "known_error": "In our tests of r²SCAN on insulators without moments, the highest optical frequency at Γ, without any longitudinal shift, was typically 1.3% from the measured one (91 crystals) and the entropy at 298 K 1.2% (62), with nine in ten within about 6 and 4%, but one soft polar mode was 30% too low."}, "notes": ["The force constants are from frozen waves at 10 distinct wavevectors, on a superlattice that is at least 13 Å across.", "The LO–TO splitting is from Born charges and ε∞ found by perturbation theory with r²SCAN.", "The sums over the modes are given whether or not the crystal survives to each temperature, and leave out anharmonicity and thermal expansion.", "An instability between the calculated wavevectors could be missed, as could a weak one to a uniform strain.", "The Debye temperature is that of a Debye spectrum with the same mean frequency, and can lie far from the usual one, which rests on the sound waves.", "The dispersion's lines are in the reciprocal axes of the conventional cell, and run from Γ up to the wave that doubles the primitive cell. At ζ = 0 the longitudinal modes have their shift for that direction.", "Wavevectors q are in the reciprocal axes of the conventional cell.", "The remaining notes are on the crystal's structure and ground state.", "The gap in r²SCAN is typically 20 to 30% too narrow, by our tests."], "caution": "The crystal's structure or ground state is in some doubt; see the notes after the results.", "structure": {"cell": {"a": 4.942, "c": 10.257}, "sites": [["Li", "2a", 0, 0, 0], ["Li", "2c", 0, 0.5, 0.25], ["Li", "4e", 0, 0, 0.2435], ["N", "8g", 0.2309, 0.255, 0.1341], ["H", "8g", 0.0836, 0.3325, 0.6248], ["H", "8g", 0.1099, 0.7292, 0.4412]], "relaxed_in": "r²SCAN", "starting_structure": "a measured one, of the deuterated compound, from the Crystallography Open Database"}, "values": {"has_imaginary_modes": false, "highest_frequency_cm-1": 3510, "optical_frequencies_at_gamma_cm-1": [117, 117, 214, 246, 251, 251, 271, 271, 293, 304, 304, 307, 335, 335, 344, 348, 357, 383, 402, 402, 434, 441, 475, 533, 535, 535, 581, 581, 636, 691, 695, 695, 741, 1517, 1517, 1572, 1591, 3426, 3426, 3429, 3430, 3498, 3498, 3506, 3508], "frequencies_at_zone_boundary_cm-1": {"q = (1/2, 0, 1/2)": [88, 133, 134, 147, 172, 179, 201, 213, 253, 266, 288, 303, 312, 316, 319, 326, 344, 346, 363, 374, 391, 420, 427, 452, 472, 498, 506, 527, 560, 585, 619, 621, 628, 690, 702, 729, 1539, 1544, 1553, 1571, 3426, 3428, 3428, 3430, 3499, 3500, 3505, 3507], "q = (0, 0, 1)": [90, 90, 112, 112, 158, 209, 220, 232, 232, 257, 269, 269, 305, 305, 318, 328, 346, 346, 359, 360, 391, 391, 404, 426, 494, 505, 505, 525, 581, 581, 629, 636, 686, 700, 744, 744, 1519, 1519, 1577, 1594, 3426, 3426, 3428, 3431, 3499, 3499, 3505, 3510], "q = (1/2, 1/2, 0)": [94, 103, 138, 141, 181, 202, 217, 218, 236, 268, 282, 283, 298, 304, 332, 333, 333, 356, 364, 387, 398, 414, 456, 473, 478, 506, 506, 522, 555, 567, 572, 614, 638, 684, 700, 705, 1515, 1549, 1566, 1594, 3427, 3428, 3429, 3430, 3498, 3498, 3508, 3509]}, "dispersion_cm-1": {"(ζ, 0, 0)": {"ζ = 0": [0, 0, 0, 117, 118, 214, 246, 251, 254, 271, 277, 293, 304, 307, 315, 335, 341, 344, 348, 357, 383, 402, 434, 441, 475, 522, 533, 535, 560, 581, 610, 636, 691, 695, 695, 741, 1517, 1521, 1572, 1591, 3426, 3427, 3429, 3430, 3499, 3499, 3506, 3508], "ζ = 1/2": [113, 116, 133, 148, 164, 168, 205, 224, 256, 267, 288, 301, 309, 315, 322, 327, 339, 350, 364, 385, 388, 399, 428, 451, 482, 493, 517, 535, 549, 583, 610, 625, 631, 697, 699, 730, 1538, 1546, 1551, 1571, 3426, 3428, 3429, 3430, 3499, 3500, 3505, 3507], "ζ = 1": [90, 90, 112, 112, 158, 209, 220, 232, 232, 257, 269, 269, 305, 305, 318, 328, 346, 346, 359, 360, 391, 391, 404, 426, 494, 505, 505, 525, 581, 581, 629, 636, 686, 700, 744, 744, 1519, 1519, 1577, 1594, 3426, 3426, 3428, 3431, 3499, 3499, 3505, 3510]}, "(ζ, ζ, 0)": {"ζ = 0": [0, 0, 0, 117, 118, 214, 246, 251, 254, 271, 277, 293, 304, 307, 315, 335, 341, 344, 348, 357, 383, 402, 434, 441, 475, 522, 533, 535, 560, 581, 610, 636, 691, 695, 695, 741, 1517, 1521, 1572, 1591, 3426, 3427, 3429, 3430, 3499, 3499, 3506, 3508], "ζ = 1/4": [80, 84, 127, 134, 163, 174, 221, 230, 257, 271, 283, 300, 304, 315, 320, 330, 335, 355, 362, 375, 395, 401, 419, 461, 480, 513, 523, 527, 558, 565, 610, 631, 646, 676, 699, 728, 1521, 1543, 1559, 1586, 3426, 3427, 3429, 3431, 3498, 3500, 3506, 3508], "ζ = 1/2": [94, 103, 138, 141, 181, 202, 217, 218, 236, 268, 282, 283, 298, 304, 332, 333, 333, 356, 364, 387, 398, 414, 456, 473, 478, 506, 506, 522, 555, 567, 572, 614, 638, 684, 700, 705, 1515, 1549, 1566, 1594, 3427, 3428, 3429, 3430, 3498, 3498, 3508, 3509]}, "(0, 0, ζ)": {"ζ = 0": [0, 0, 0, 117, 117, 217, 246, 251, 251, 271, 271, 293, 304, 304, 333, 335, 335, 344, 350, 377, 383, 402, 402, 434, 467, 533, 535, 535, 564, 581, 581, 655, 691, 695, 695, 742, 1517, 1517, 1577, 1591, 3426, 3426, 3429, 3430, 3499, 3499, 3506, 3508], "ζ = 1/2": [55, 55, 101, 118, 118, 206, 242, 242, 242, 271, 271, 279, 303, 303, 327, 330, 340, 340, 356, 363, 398, 398, 407, 421, 482, 517, 517, 527, 581, 581, 591, 649, 690, 721, 721, 723, 1518, 1518, 1577, 1592, 3426, 3426, 3429, 3431, 3499, 3499, 3506, 3509], "ζ = 1": [90, 90, 112, 112, 158, 209, 220, 232, 232, 257, 269, 269, 305, 305, 318, 328, 346, 346, 359, 360, 391, 391, 404, 426, 494, 505, 505, 525, 581, 581, 629, 636, 686, 700, 744, 744, 1519, 1519, 1577, 1594, 3426, 3426, 3428, 3431, 3499, 3499, 3505, 3510]}}, "density_of_states": {"bin_width_cm-1": 200, "percent_of_modes": [12, 31, 19, 12, 0, 0, 0, 8, 0, 0, 0, 0, 0, 0, 0, 0, 0, 17]}, "mean_frequency_cm-1": 996, "mean_frequency_by_element_cm-1": {"Li": 396, "N": 439, "H": 1574}, "debye_temperature_of_the_mean_frequency_K": 1911, "widest_gap_cm-1": 1832, "branch_groups": [{"branches": 36, "range_cm-1": [0, 744], "kinetic_energy_percent": {"H": 36, "Li": 33, "N": 31}}, {"branches": 4, "range_cm-1": [1515, 1594], "kinetic_energy_percent": {"H": 92}}, {"branches": 4, "range_cm-1": [3426, 3431], "kinetic_energy_percent": {"H": 95}}, {"branches": 4, "range_cm-1": [3498, 3510], "kinetic_energy_percent": {"H": 92}}], "zero_point_energy_meV_per_atom": 185.2, "vibrational_free_energy_meV_per_atom": {"50 K": 185, "100 K": 184, "200 K": 179, "298 K": 169, "600 K": 112, "1000 K": -8}, "vibrational_entropy_J_per_K_mol_atoms": {"50 K": 0.5, "100 K": 2.3, "200 K": 7.5, "298 K": 12.4, "600 K": 23.7, "1000 K": 33.4}, "isochoric_heat_capacity_J_per_K_mol_atoms": {"50 K": 1.3, "100 K": 4.5, "200 K": 10.6, "298 K": 13.9, "600 K": 18.0, "1000 K": 20.3}, "isochoric_specific_heat_at_298_K_J_per_g_K": 2.43, "mean_on_site_force_constant_N_per_m": {"Li": 74, "N": 528, "H": 253}, "rms_displacement_along_one_axis_at_298_K_Å": {"Li": 0.138, "N": 0.126, "H": 0.234}, "rms_displacement_along_one_axis_at_0_K_Å": {"Li": 0.089, "N": 0.073, "H": 0.167}, "rms_displacement_by_axis_at_298_K_Å": {"Li": {"c": 0.137, "perpendicular to c": 0.138}, "N": {"c": 0.128, "perpendicular to c": 0.125}, "H": {"c": 0.243, "perpendicular to c": 0.229}}}, "measured": ["The measured highest Raman-active phonon that isn't an LO mode is 3324 cm⁻¹, by Raman spectroscopy, on a powder (Makepeace et al., Physical Chemistry Chemical Physics, 2021).", "A measured frequency includes anharmonicity, which a harmonic one leaves out, and a mode that the measurement doesn't see can lie higher.", "Measured: highest zone-centre phonon 3324 cm⁻¹ (tetragonal lithium amide, powder, Raman microscopy).", "Measured: highest zone-centre phonon 3332 cm⁻¹ (asymmetric N-H stretch)."], "ground_state": {"method": "r²SCAN", "program": "dft", "energy_above_hull_meV_per_atom": 0, "magnetic_order": "none"}, "notes_on_the_results": {"notes": ["The optical frequencies at Γ are without the shift of the longitudinal modes, which takes none above the highest.", "The zone's boundary is listed only where a wave doubles the cell. The softest mode there has 53% of its kinetic energy on N, 32% on Li and 14% on H. H moves furthest.", "The remaining notes are on the crystal's structure and ground state.", "Only estimates put some other structures of this formula higher, so one may still be lower. They rest partly on a stored DFT result in the DFT code's r²SCAN+rVV10, shifted by a fit to the scale of the DFT code's r²SCAN, and partly on structures that a learned potential relaxed, and DFT didn't."]}, "run_times": {"this_property": ["r²SCAN single point, 27 runs (16 atoms, 128 k-points): 8 to 12 s each on 4 vCPUs (AMD EPYC), summing to 4.9 min.", "r²SCAN single point, 232 runs: from 5 s (32 atoms, 64 k-points) to 16 s (64 atoms, 32 k-points) on 16 vCPUs (AMD EPYC), summing to 40 min.", "r²SCAN DFPT permittivity and Born charges with their ground state (16 atoms, 75 k-points, further k-points of its own for the field's response): 8 s on 16 vCPUs (AMD EPYC).", "phonopy, phonon spectrum and thermal properties from given force constants (16 atoms): 14 s on 4 vCPUs (AMD EPYC).", "phonopy, phonon density of states from given force constants (16 atoms): 8 s on 4 vCPUs (AMD EPYC).", "phonopy, phonon dispersion from given force constants (16 atoms): 2 s on 4 vCPUs (AMD EPYC).", "Together these used 11 vCPU-hours."]}}